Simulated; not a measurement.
{"series": "Responses to fields and strains: GaN with 3n Ge on cation sites and n cation vacancies, in a cell of 48 formula units, stress-free", "what_changes": "the number n", "about": "These values are gathered from the members' own records, and the series may have further members that aren't given here. A pair of members is compared in the methods that have both. The methods disagree on it if two put it in opposite orders, each by more than any stated margin, and it's otherwise too close to tell if one is within that margin. Signs are counted likewise. A percentage is null where the mean size is within the margin. Agreement between methods doesn't show that they're right.", "quantities": [{"quantity": "the wurtzite phase's static permittivity along c", "methods_and_checks": ["DFT, for one domain at 0 K, from structures that the learned potential PET-MAD proposed. Each functional has its own relaxations. Against measurements, the static permittivity of stress-free cells in r²SCAN+rVV10 had errors of +0 to +1% (2 values) in GaN."], "members": [{"member": "n = 0 (Ga48N48)", "r²SCAN+rVV10": 10.54, "r²SCAN": 10.63, "PBEsol": 11.19, "LDA": 10.7, "HSE06": 10.28}, {"member": "n = 1 (Ga44Ge3N48)", "r²SCAN+rVV10": 10.67, "r²SCAN": 10.75, "PBEsol": 11.35, "LDA": 10.87, "HSE06": 10.39}, {"member": "n = 2 (Ga40Ge6N48)", "r²SCAN+rVV10": 10.78, "r²SCAN": 10.85, "PBEsol": 11.49, "LDA": 11.02, "HSE06": 10.49}, {"member": "n = 3 (Ga36Ge9N48)", "r²SCAN+rVV10": 10.81, "r²SCAN": 10.89, "PBEsol": 11.53, "LDA": 11.07, "HSE06": 10.54}], "agreement": {"margin": 0.05, "all methods": {"on_each_member's_sign": {"agree": 4, "disagree": 0}, "on_each_pair's_order": {"agree": 5, "disagree": 0, "too_close_to_tell": 1}}, "r²SCAN against r²SCAN+rVV10": {"on_each_member's_sign": {"agree": 4, "disagree": 0}, "on_each_pair's_order": {"agree": 5, "disagree": 0, "too_close_to_tell": 1}, "mean_difference": 0.08, "mean_absolute_difference_as_percent_of_the_mean_size": 0.7, "mean_absolute_difference_in_changes_between_members_as_percent_of_their_mean_size": 6.5}, "PBEsol against r²SCAN+rVV10": {"on_each_member's_sign": {"agree": 4, "disagree": 0}, "on_each_pair's_order": {"agree": 5, "disagree": 0, "too_close_to_tell": 1}, "mean_difference": 0.69, "mean_absolute_difference_as_percent_of_the_mean_size": 6.4, "mean_absolute_difference_in_changes_between_members_as_percent_of_their_mean_size": 26.1}, "LDA against r²SCAN+rVV10": {"on_each_member's_sign": {"agree": 4, "disagree": 0}, "on_each_pair's_order": {"agree": 5, "disagree": 0, "too_close_to_tell": 1}, "mean_difference": 0.215, "mean_absolute_difference_as_percent_of_the_mean_size": 2.0, "mean_absolute_difference_in_changes_between_members_as_percent_of_their_mean_size": 37.0}, "HSE06 against r²SCAN+rVV10": {"on_each_member's_sign": {"agree": 4, "disagree": 0}, "on_each_pair's_order": {"agree": 5, "disagree": 0, "too_close_to_tell": 1}, "mean_difference": -0.275, "mean_absolute_difference_as_percent_of_the_mean_size": 2.6, "mean_absolute_difference_in_changes_between_members_as_percent_of_their_mean_size": 10.9}}}, {"quantity": "the wurtzite phase's e33, in C/m²", "methods_and_checks": ["DFT, for one domain at 0 K, from structures that the learned potential PET-MAD proposed. Each functional has its own relaxations. This quantity wasn't checked against measurements in GaN."], "members": [{"member": "n = 0 (Ga48N48)", "r²SCAN+rVV10": 0.79, "r²SCAN": 0.73, "PBEsol": 0.75, "LDA": 0.81, "HSE06": 0.77}, {"member": "n = 1 (Ga44Ge3N48)", "r²SCAN+rVV10": 0.81, "r²SCAN": 0.74, "PBEsol": 0.77, "LDA": 0.84, "HSE06": 0.79}, {"member": "n = 2 (Ga40Ge6N48)", "r²SCAN+rVV10": 0.81, "r²SCAN": 0.74, "PBEsol": 0.78, "LDA": 0.85, "HSE06": 0.79}, {"member": "n = 3 (Ga36Ge9N48)", "r²SCAN+rVV10": 0.79, "r²SCAN": 0.72, "PBEsol": 0.75, "LDA": 0.82, "HSE06": 0.76}], "agreement": {"margin": 0.015, "all methods": {"on_each_member's_sign": {"agree": 4, "disagree": 0}, "on_each_pair's_order": {"agree": 2, "disagree": 0, "too_close_to_tell": 4}}, "r²SCAN against r²SCAN+rVV10": {"on_each_member's_sign": {"agree": 4, "disagree": 0}, "on_each_pair's_order": {"agree": 2, "disagree": 0, "too_close_to_tell": 4}, "mean_difference": -0.0675, "mean_absolute_difference_as_percent_of_the_mean_size": 8.4, "mean_absolute_difference_in_changes_between_members_as_percent_of_their_mean_size": null}, "PBEsol against r²SCAN+rVV10": {"on_each_member's_sign": {"agree": 4, "disagree": 0}, "on_each_pair's_order": {"agree": 4, "disagree": 0, "too_close_to_tell": 2}, "mean_difference": -0.0375, "mean_absolute_difference_as_percent_of_the_mean_size": 4.7, "mean_absolute_difference_in_changes_between_members_as_percent_of_their_mean_size": null}, "LDA against r²SCAN+rVV10": {"on_each_member's_sign": {"agree": 4, "disagree": 0}, "on_each_pair's_order": {"agree": 4, "disagree": 0, "too_close_to_tell": 2}, "mean_difference": 0.03, "mean_absolute_difference_as_percent_of_the_mean_size": 3.7, "mean_absolute_difference_in_changes_between_members_as_percent_of_their_mean_size": null}, "HSE06 against r²SCAN+rVV10": {"on_each_member's_sign": {"agree": 4, "disagree": 0}, "on_each_pair's_order": {"agree": 4, "disagree": 0, "too_close_to_tell": 2}, "mean_difference": -0.0225, "mean_absolute_difference_as_percent_of_the_mean_size": 2.8, "mean_absolute_difference_in_changes_between_members_as_percent_of_their_mean_size": null}}}, {"quantity": "the wurtzite phase's d33 with its plane clamped, in pm/V", "methods_and_checks": ["DFT, for one domain at 0 K, from structures that the learned potential PET-MAD proposed. Each functional has its own relaxations. This quantity wasn't checked against measurements in GaN."], "members": [{"member": "n = 0 (Ga48N48)", "r²SCAN+rVV10": 1.96, "r²SCAN": 1.82, "PBEsol": 1.96, "LDA": 1.98, "HSE06": 1.92}, {"member": "n = 1 (Ga44Ge3N48)", "r²SCAN+rVV10": 2.09, "r²SCAN": 1.94, "PBEsol": 2.11, "LDA": 2.14, "HSE06": 2.04}, {"member": "n = 2 (Ga40Ge6N48)", "r²SCAN+rVV10": 2.18, "r²SCAN": 2.03, "PBEsol": 2.23, "LDA": 2.27, "HSE06": 2.13}, {"member": "n = 3 (Ga36Ge9N48)", "r²SCAN+rVV10": 2.2, "r²SCAN": 2.04, "PBEsol": 2.25, "LDA": 2.29, "HSE06": 2.14}], "agreement": {"margin": 0.05, "all methods": {"on_each_member's_sign": {"agree": 4, "disagree": 0}, "on_each_pair's_order": {"agree": 5, "disagree": 0, "too_close_to_tell": 1}}, "r²SCAN against r²SCAN+rVV10": {"on_each_member's_sign": {"agree": 4, "disagree": 0}, "on_each_pair's_order": {"agree": 5, "disagree": 0, "too_close_to_tell": 1}, "mean_difference": -0.15, "mean_absolute_difference_as_percent_of_the_mean_size": 7.1, "mean_absolute_difference_in_changes_between_members_as_percent_of_their_mean_size": 7.4}, "PBEsol against r²SCAN+rVV10": {"on_each_member's_sign": {"agree": 4, "disagree": 0}, "on_each_pair's_order": {"agree": 5, "disagree": 0, "too_close_to_tell": 1}, "mean_difference": 0.03, "mean_absolute_difference_as_percent_of_the_mean_size": 1.4, "mean_absolute_difference_in_changes_between_members_as_percent_of_their_mean_size": 22.2}, "LDA against r²SCAN+rVV10": {"on_each_member's_sign": {"agree": 4, "disagree": 0}, "on_each_pair's_order": {"agree": 5, "disagree": 0, "too_close_to_tell": 1}, "mean_difference": 0.0625, "mean_absolute_difference_as_percent_of_the_mean_size": 3.0, "mean_absolute_difference_in_changes_between_members_as_percent_of_their_mean_size": 30.9}, "HSE06 against r²SCAN+rVV10": {"on_each_member's_sign": {"agree": 4, "disagree": 0}, "on_each_pair's_order": {"agree": 5, "disagree": 0, "too_close_to_tell": 1}, "mean_difference": -0.05, "mean_absolute_difference_as_percent_of_the_mean_size": 2.4, "mean_absolute_difference_in_changes_between_members_as_percent_of_their_mean_size": 7.4}}}, {"quantity": "the wurtzite phase's thickness coupling kt², in %", "methods_and_checks": ["DFT, for one domain at 0 K, from structures that the learned potential PET-MAD proposed. Each functional has its own relaxations. This quantity wasn't checked against measurements in GaN."], "members": [{"member": "n = 0 (Ga48N48)", "r²SCAN+rVV10": 1.6, "r²SCAN": 1.4, "PBEsol": 1.5, "LDA": 1.7, "HSE06": 1.6}, {"member": "n = 1 (Ga44Ge3N48)", "r²SCAN+rVV10": 1.8, "r²SCAN": 1.5, "PBEsol": 1.6, "LDA": 1.8, "HSE06": 1.7}, {"member": "n = 2 (Ga40Ge6N48)", "r²SCAN+rVV10": 1.8, "r²SCAN": 1.5, "PBEsol": 1.7, "LDA": 1.9, "HSE06": 1.8}, {"member": "n = 3 (Ga36Ge9N48)", "r²SCAN+rVV10": 1.8, "r²SCAN": 1.5, "PBEsol": 1.6, "LDA": 1.9, "HSE06": 1.7}], "agreement": {"margin": 0.15, "all methods": {"on_each_member's_sign": {"agree": 4, "disagree": 0}, "on_each_pair's_order": {"agree": 0, "disagree": 0, "too_close_to_tell": 6}}, "r²SCAN against r²SCAN+rVV10": {"on_each_member's_sign": {"agree": 4, "disagree": 0}, "on_each_pair's_order": {"agree": 0, "disagree": 0, "too_close_to_tell": 6}, "mean_difference": -0.275, "mean_absolute_difference_as_percent_of_the_mean_size": 15.7, "mean_absolute_difference_in_changes_between_members_as_percent_of_their_mean_size": null}, "PBEsol against r²SCAN+rVV10": {"on_each_member's_sign": {"agree": 4, "disagree": 0}, "on_each_pair's_order": {"agree": 1, "disagree": 0, "too_close_to_tell": 5}, "mean_difference": -0.15, "mean_absolute_difference_as_percent_of_the_mean_size": 8.6, "mean_absolute_difference_in_changes_between_members_as_percent_of_their_mean_size": null}, "LDA against r²SCAN+rVV10": {"on_each_member's_sign": {"agree": 4, "disagree": 0}, "on_each_pair's_order": {"agree": 2, "disagree": 0, "too_close_to_tell": 4}, "mean_difference": 0.075, "mean_absolute_difference_as_percent_of_the_mean_size": 4.3, "mean_absolute_difference_in_changes_between_members_as_percent_of_their_mean_size": null}, "HSE06 against r²SCAN+rVV10": {"on_each_member's_sign": {"agree": 4, "disagree": 0}, "on_each_pair's_order": {"agree": 1, "disagree": 0, "too_close_to_tell": 5}, "mean_difference": -0.05, "mean_absolute_difference_as_percent_of_the_mean_size": 2.9, "mean_absolute_difference_in_changes_between_members_as_percent_of_their_mean_size": null}}}, {"quantity": "the wurtzite phase's C33, in GPa", "methods_and_checks": ["DFT, for one domain at 0 K, from structures that the learned potential PET-MAD proposed. Each functional has its own relaxations. Against measurements, the stiffness of stress-free cells in r²SCAN+rVV10 had errors of −2 to +5% (5 values) in GaN."], "members": [{"member": "n = 0 (Ga48N48)", "r²SCAN+rVV10": 404.0, "r²SCAN": 399.0, "PBEsol": 382.0, "LDA": 409.0, "HSE06": 401.0}, {"member": "n = 1 (Ga44Ge3N48)", "r²SCAN+rVV10": 387.0, "r²SCAN": 382.0, "PBEsol": 364.0, "LDA": 390.0, "HSE06": 385.0}, {"member": "n = 2 (Ga40Ge6N48)", "r²SCAN+rVV10": 371.0, "r²SCAN": 367.0, "PBEsol": 349.0, "LDA": 373.0, "HSE06": 369.0}, {"member": "n = 3 (Ga36Ge9N48)", "r²SCAN+rVV10": 357.0, "r²SCAN": 353.0, "PBEsol": 335.0, "LDA": 357.0, "HSE06": 355.0}], "agreement": {"margin": 1.5, "all methods": {"on_each_member's_sign": {"agree": 4, "disagree": 0}, "on_each_pair's_order": {"agree": 6, "disagree": 0}}, "r²SCAN against r²SCAN+rVV10": {"on_each_member's_sign": {"agree": 4, "disagree": 0}, "on_each_pair's_order": {"agree": 6, "disagree": 0}, "mean_difference": -4.5, "mean_absolute_difference_as_percent_of_the_mean_size": 1.2, "mean_absolute_difference_in_changes_between_members_as_percent_of_their_mean_size": 2.5}, "PBEsol against r²SCAN+rVV10": {"on_each_member's_sign": {"agree": 4, "disagree": 0}, "on_each_pair's_order": {"agree": 6, "disagree": 0}, "mean_difference": -22.2, "mean_absolute_difference_as_percent_of_the_mean_size": 5.9, "mean_absolute_difference_in_changes_between_members_as_percent_of_their_mean_size": 1.9}, "LDA against r²SCAN+rVV10": {"on_each_member's_sign": {"agree": 4, "disagree": 0}, "on_each_pair's_order": {"agree": 6, "disagree": 0}, "mean_difference": 2.5, "mean_absolute_difference_as_percent_of_the_mean_size": 0.7, "mean_absolute_difference_in_changes_between_members_as_percent_of_their_mean_size": 10.2}, "HSE06 against r²SCAN+rVV10": {"on_each_member's_sign": {"agree": 4, "disagree": 0}, "on_each_pair's_order": {"agree": 6, "disagree": 0}, "mean_difference": -2.25, "mean_absolute_difference_as_percent_of_the_mean_size": 0.6, "mean_absolute_difference_in_changes_between_members_as_percent_of_their_mean_size": 1.9}}}]}